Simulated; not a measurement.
{"step": "Ir(EtCp)(cod)* → Ir(cyclo[C(CH2CH2)CHCHCHCH])(cod)* + H*", "abbreviations": {"EtCp": "ethylcyclopentadienyl, C7H9", "cod": "1,5-cyclooctadiene, C8H12"}, "face": "Ir(100)", "about": "Part of a network of reactions for the thermal atomic layer deposition of Ir on itself. The slab was cut from the crystal at rev-vdW-DF2's lattice (a = 3.859 Å), and is 7.7 Å thick, with its lowest 60% of atoms held. In rev-vdW-DF2 its surface energy is 22% above that of the lowest face that was tried, (111). In rev-vdW-DF2's tests of this slab with Cl, CO and an adatom, a finer k-mesh than the energies' moved an energy of adsorption by up to 0.009 eV (0.5%), a wider cell (where the site was the same) by 0.02 eV (0.9%), and more held layers by 0.06 eV (3.3%), where the percentages are of those energies' mean size. This face is as it was cut. A real clean Ir(100) takes on a denser, nearly hexagonal top layer, which many adsorbates undo, and which wasn't calculated.", "method": "Plane-wave PAW DFT in our DFT code. rev-vdW-DF2 made the structures and vibrations, from starts that learned potentials proposed, and r²SCAN+rVV10, optB88-vdW and RPBE are single points on those structures. optB88-vdW is close kin to rev-vdW-DF2, so their agreement shows little, and RPBE has no dispersion, so it binds large fragments too weakly. A star marks what is adsorbed. Each fragment is alone in its cell on a clean face, where a film that grows is crowded and rough. Energies are electronic, with no zero-point energy unless they say so. The slab is Ir125, with its lowest 75 atoms held, in a cell of 1.86 nm² by 30 Å, with a dipole correction. Its k-mesh is 2×2 shifted for structures and 3×3 shifted for energies, which are extrapolated from a Gaussian smearing of 0.2 eV. Each energy had a search for lower electronic states. rev-vdW-DF2's also tested for a magnet, and the other methods have spin only where it found one. Wavenumbers are with the slab held still, so by the reduced mass the stretch of a bond to one of its atoms is too low, by up to about half where that atom is much the lighter. Reactants and products are each at their lowest found, and apart, from runs that aren't among those timed here. For a metal complex that any cycle doses, a whole silane, H2, O2, O3 and N2O, that is only among the forms in which it lands from the gas. Free molecules and solids were relaxed in rev-vdW-DF2 too, in cells and meshes of their own, and each method has one cutoff for them and the slab. Atoms count as bonded within 1.22 times the sum of their covalent radii plus 0.1 Å, and hollows of different stacking aren't told apart.", "search": "The learned potential PET-MAD began 18 scans and 40 guesses with the bonds half made, and refined the lowest, which it also tried at 24 other places. Another learned potential climbed from 32 copies of the lowest tops. DFT tried 2 of the lowest paths, and a lower one may exist. Moves between sites and conformers are taken to be faster than the step. One calculator jumped between all these structures, which is the likely cause of any warning on its trajectory's energy.", "known_errors": ["Against 15 barriers of small molecules on Ru, Rh, Ir and NiAl, derived from measurements (three are those of functionals that match molecular beams, one of them RPBE), the mean absolute error was 0.41 eV (46% of the mean size) in rev-vdW-DF2, 0.50 (55%) in r²SCAN+rVV10, 0.35 (39%) in optB88-vdW and 0.16 (18%) in RPBE. On average rev-vdW-DF2 put the 7 from the gas 0.56 eV (77%) too low, the 5 splittings on the surface 0.29 eV (31%) too low and the 3 recombinations 0.28 eV (22%) too high. In rev-vdW-DF2, 29 differences between them of over 0.2 eV (0.87 on average) were 58% off, and 86% had the right sign. So rev-vdW-DF2 missed our pass mark (0.2 eV and 25%, with differences under 50% off and 85% right in sign). RPBE met it. Trends between faces are barely tested. No measured case had a halogen, a precursor or a large ligand, or was on Mo or a silicide.", "In all 26 whole reactions that were checked against tabulated enthalpies (of metal halides, carbonyls and RuO₄), all four methods put the way from the gaseous precursor to the film too far uphill, by a mean 1.6 to 1.9 eV a molecule (47% to 57% of the mean size). Their spread doesn't show this error, and how it's shared among the steps is unknown.", "A random 162 steps were searched again on PET-MAD alone, about three times as hard and from another seed. In rev-vdW-DF2 its top was over 0.1 eV lower (about 14% of a typical barrier) in 24, and that much higher in 11. Only 10 of the lower ones were converged saddles that lead to the products, and those were at most 0.5 eV lower.", "As a test of the program alone, VASP made r²SCAN+rVV10 single points on the same structures for 1099 steps of smaller fragments without spin. Its barriers differed from our DFT code's by a mean 0.004 eV (0.6% of their mean size), and by at most 0.03."], "outcome": "The top is a saddle that was converged on DFT's forces, with a negative curvature along its mode. DFT relaxations from its two sides gave the structures before and after it. Those could stop at 0.05 eV/Å, so either may be a shelf and no true minimum.", "top_above_the_reactants_eV": {"r²SCAN+rVV10": 0.41, "optB88-vdW": 0.68, "RPBE": 0.83}, "top_above_the_free_molecule_eV": {"r²SCAN+rVV10": -1.82, "optB88-vdW": -1.15, "RPBE": 0.97, "signs": "differ, but only by RPBE's"}, "reaction_energy_eV": {"rev-vdW-DF2": -3.37, "r²SCAN+rVV10": -3.81, "optB88-vdW": -3.16, "RPBE": -1.9, "range": "1.91 eV, 62% of their mean size (0.65 eV without RPBE)", "signs": "agree"}, "rates": {"about": "By transition-state theory, at kT/h over the highest in free energy of the top and the two sides, with no tunnelling, diffusion or count of equivalent paths. Where two fragments meet, a constant is per site, and is to be multiplied by both coverages. The adsorbate's atoms vibrate harmonically on a rigid slab, with imaginary modes and those under 50 cm⁻¹ raised to that, which understates the entropy of what is loosely bound.", "°C": [200, 300, 400], "forward": {"rev-vdW-DF2_zero_point_change_to_the_top_eV": -0.17, "rev-vdW-DF2_prefactor_over_the_top_at_300_°C_per_s": "2.9e+12", "log10_rate_constant_per_s": {"rev-vdW-DF2": [8.7, 9.4, 9.9], "r²SCAN+rVV10": [9.9, 10.4, 10.7], "optB88-vdW": [6.9, 7.9, 8.7], "RPBE": [5.3, 6.6, 7.5], "range": [4.6, 3.8, 3.2], "range_without_RPBE": [3.0, 2.5, 2.0]}}, "backward": {"rev-vdW-DF2_zero_point_change_to_the_top_eV": -0.04, "rev-vdW-DF2_prefactor_over_the_top_at_300_°C_per_s": "1.1e+14", "log10_rate_constant_per_s": {"rev-vdW-DF2": [-27.0, -19.7, -14.6], "r²SCAN+rVV10": [-30.5, -22.7, -17.2], "optB88-vdW": [-26.5, -19.4, -14.3], "RPBE": [-14.8, -9.6, -6.1], "range": [15.7, 13.1, 11.1], "range_without_RPBE": [4.0, 3.3, 2.9]}}, "from_the_gas": {"about": "Of an ideal gas that is trapped at every collision, and then either leaves or takes this step, on 15 sites a nm².", "collisions_per_site_and_s_at_10_Pa": [4100.0, 3700.0, 3400.0], "log10_chance_per_collision": {"rev-vdW-DF2": [0.0, 0.0, 0.0], "r²SCAN+rVV10": [0.0, 0.0, 0.0], "optB88-vdW": [0.0, 0.0, 0.0], "RPBE": [-14.6, -13.0, -11.8], "range": [14.6, 13.0, 11.8], "range_without_RPBE": [0.0, 0.0, 0.0]}}}, "in_rev-vdW-DF2": {"apart": {"Ir(EtCp)(cod)*": "C to 1 Ir (×3)", "Ir(cyclo[C(CH2CH2)CHCHCHCH])(cod)*": "Ir to 4 Ir; C to 1 Ir (×5)", "H*": "H to 2 Ir"}, "along_the_path": {"before": {"eV_against_the_top_on_the_structures_mesh": -0.42, "parting_C2–H3_Å": 1.11, "bonded": "C to 1 Ir (×4)"}, "top": {"eV_against_the_top_on_the_structures_mesh": 0.0, "parting_C2–H3_Å": 1.44, "bonded": "C to 1 Ir (×6); H to 1 Ir"}, "after": {"eV_against_the_top_on_the_structures_mesh": -0.79, "parting_C2–H3_Å": 2.67, "bonded": "C to 2 Ir; H to 2 Ir; H to 1 Ir; C to 1 Ir (×5)"}}, "at_the_top": {"bonds_to_the_slab_Å": {"C2–Ir(s)": [2.32], "H3–Ir(s)": [1.71], "C9–Ir(s)": [2.14], "C10–Ir(s)": [2.16], "C12–Ir(s)": [2.39], "C14–Ir(s)": [2.38], "C16–Ir(s)": [2.49]}, "own_bonds_Å": {"C2–C6": 1.52, "C6–C9": 1.53, "C9–C10": 1.52, "Ir1–C12": 2.28, "C10–C12": 1.5, "Ir1–C14": 2.23, "C12–C14": 1.48, "Ir1–C16": 2.28, "C9–C16": 1.5, "C14–C16": 1.48, "Ir1–C18": 2.12, "Ir1–C20": 2.11, "C18–C20": 1.44, "C20–C22": 1.51, "C22–C25": 1.54, "Ir1–C28": 2.11, "C25–C28": 1.52, "Ir1–C30": 2.11, "C28–C30": 1.44, "C30–C32": 1.51, "C18–C35": 1.52, "C32–C35": 1.54}, "bader_charge_e": 0.12, "bader_charges_e": {"Ir1": 0.5, "C2": -0.13, "C6": 0.06, "C9": -0.08, "C10": -0.12, "C12": -0.23, "C14": -0.18, "C16": -0.19, "C18": -0.09, "C20": -0.06, "C22": 0.05, "C25": 0.05, "C28": -0.07, "C30": -0.09, "C32": 0.06, "C35": 0.05}, "work_function_eV": {"clean": 5.81, "with_it": 4.23}, "d_band_centre_of_the_bonded_atoms_when_clean_eV": -2.03, "largest_move_of_a_slab_atom_Å": 0.11, "wavenumbers_cm-1": "869i 26 32 50 53 68 74 98 135 137 165 177 194 249 254 271 290 298 320 368 391 396 403 412 427 482 494 520 542 582 590 623 676 683 720 736 763 772 786 794 797 816 820 832 860 866 875 882 891 910 928 957 961 963 979 983 988 993 1020 1058 1070 1073 1126 1142 1152 1161 1164 1190 1193 1211 1215 1217 1235 1249 1280 1284 1292 1310 1315 1317 1344 1344 1387 1398 1404 1419 1431 1434 1442 1466 1776 2856 2905 2914 2927 2948 2951 2957 2960 2965 2985 2986 2987 2990 2997 2998 3009 3013 3058 3078 3086", "structure_Å": "Ir1 0.00 0.00 4.21; C2 1.22 4.11 2.38; H3 2.29 4.39 1.45; H4 1.71 4.83 3.05; H5 0.15 4.36 2.36; C6 1.49 2.68 2.84; H7 2.57 2.47 2.81; H8 1.18 2.63 3.91; C9 0.78 1.56 2.06; C10 -0.74 1.47 2.06; H11 -1.30 2.20 2.66; C12 -1.09 0.02 2.21; H13 -2.10 -0.35 2.44; C14 0.14 -0.80 2.12; H15 0.18 -1.87 2.32; C16 1.25 0.16 2.30; H17 2.29 -0.11 2.46; C18 -1.36 0.33 5.80; H19 -2.16 1.00 5.46; C20 -1.44 -1.03 5.35; H21 -2.30 -1.30 4.72; C22 -0.82 -2.21 6.07; H23 -0.86 -3.07 5.38; H24 -1.42 -2.49 6.95; C25 0.65 -1.94 6.47; H26 0.71 -1.55 7.49; H27 1.20 -2.90 6.48; C28 1.33 -0.98 5.51; H29 2.15 -1.42 4.92; C30 1.39 0.44 5.73; H31 2.26 0.96 5.31; C32 0.76 1.14 6.92; H33 1.35 0.98 7.84; H34 0.80 2.23 6.72; C35 -0.71 0.73 7.12; H36 -1.27 1.56 7.57; H37 -0.78 -0.11 7.84; Ir(s) 1.25 4.54 0.10; Ir(s) 1.27 1.80 -0.01; Ir(s) -1.43 1.83 0.04; Ir(s) -1.48 -0.93 0.05; Ir(s) 1.33 -0.94 0.07"}}, "notes": ["Ir(EtCp)(cod)* is taken as it lands from the gas, with no full bond from its Ir to the slab. A form with one may be much lower, and may be the one in which it lands on another face.", "Whatever has over nine atoms other than H is in a wider cell than the rest. Each energy is taken against its own cell's clean slab.", "In RPBE the reactant lies above the free molecule at this structure, so that method's rates here mean little."], "doubts": ["Some of these results are doubtful; see the notes after them."], "notes_on_the_results": {"doubts": ["Ir(cyclo[C(CH2CH2)CHCHCHCH])(cod)* has a ring that lies on the slab, and holds its Ir by only one carbon, so it's well on the way to splitting."]}, "run_times": ["a search for a fragment's poses with the learned potential PET-MAD (162 atoms): 2,033 s on 16 vCPUs (AMD EPYC).", "a search for a step's saddles with the learned potential PET-MAD (162 atoms): 2,666 s on 16 vCPUs (AMD EPYC).", "rev-vdW-DF2 search for a saddle and its ends in our DFT code, with the learned potential PET-MAD choosing the steps, 2 runs (162 atoms): 4,412 to 5,830 s each on 16 vCPUs (Intel Xeon).", "rev-vdW-DF2 relaxation of a slab in our DFT code (125 atoms): 186 s on 16 vCPUs (Intel Xeon).", "a run of our DFT code that needed more memory, 2 runs (125 to 162 atoms): 231 to 300 s each on 16 vCPUs (AMD EPYC).", "rev-vdW-DF2 single point on a slab in our DFT code, with a search for lower electronic states, 2 runs (125 to 162 atoms): 541 to 959 s each on 32 vCPUs (AMD EPYC).", "r²SCAN+rVV10 single point on a slab in our DFT code, with a search for lower electronic states, 2 runs (125 to 162 atoms): 1,051 to 1,544 s each on 16 vCPUs (Intel Xeon).", "optB88-vdW single point on a slab in our DFT code, with a search for lower electronic states, 2 runs (125 to 162 atoms): 213 to 246 s each on 16 vCPUs (AMD EPYC).", "RPBE single point on a slab in our DFT code, with a search for lower electronic states, 2 runs (125 to 162 atoms): 152 to 238 s each on 16 vCPUs (AMD EPYC, Intel Xeon).", "rev-vdW-DF2 single point on a slab in our DFT code, with a search for lower electronic states (125 atoms): 294 s on 16 vCPUs (Intel Xeon).", "searches for saddles and their ends with a learned potential, and not DFT (162 atoms): 24 s on one shared H100.", "rev-vdW-DF2 force constants of an adsorbate by finite differences in our DFT code, 7 runs (162 atoms): 1,693 to 3,122 s each on 16 vCPUs (AMD EPYC, Intel Xeon)."]}